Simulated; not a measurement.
{"property": "migration barrier of a dopant or an impurity", "host": "SiO2", "host_structure": "α-quartz", "guest": "P", "defect": "interstitial P", "charge": -1, "unpaired_electrons": 0, "choice_of_charge": "A rough first look in r²SCAN tried the charges +5, +3, +1 and −1. This one was taken as the lowest of those over part of the gap. It needn't be the stable one at a given Fermi level.", "definition": "The highest point of the lowest path that was found on which the guest can travel without end in at least one direction, counted from the defect's lowest form (a form is a relaxed local minimum), at a fixed charge and spin. As for diffusion in equilibrium, the path needn't pass through that form, though a guest that starts there has to get out of it first. The guest may take a host atom's site while that atom stays beside it (within 3.3 Å for the lowest form, unless the path has a lower one, and about 4.7 Å on the way, or 0.3 Å more in the larger cell). It leaves out the energy to form the defect, and any trapping at others.", "method": "Plane-wave PAW DFT in our DFT code, on the host's r²SCAN lattice, with the supercell fixed and all atoms free. Forms were relaxed from many starts and joined by climbing-image elastic bands, in r²SCAN at 420 eV, in 72 sites with one mean-value k-point. The search then went on from its low forms and hops in 243 sites with the Γ point. In all it took 214 relaxations and 165 bands in r²SCAN. r²SCAN's barrier is from single points on the deciding structures, at 520 eV with one mean-value k-point. HSE06's adds to each of those the change from r²SCAN to HSE06 in the 72-site cell, where both relaxed the forms and the bands. HSE06 had no search of its own. The barrier has no spin polarisation. Single points at 420 eV, with the searches' k-points, then tested the lowest form and the highest saddle against r²SCAN's triplet and, if that lay under 2.5 eV above, against a start with opposite spins. Warnings about magnetism can come from those. A charged cell has a uniform background, and no correction, which would nearly cancel in a barrier. There is no zero-point, thermal, spin–orbit or added dispersion term.", "known_errors": "Against measured barriers of interstitials, r²SCAN missed 13 in covalent semiconductors, mostly silicon, by 0.11 eV on average (at worst 0.75 too low); 5 of H, Li and He in TiO₂, SnO₂ and In₂O₃ by 0.42 eV on average (at worst 1.15 too low); and 10 loosely measured ones, most in nitrides, by 0.43 eV on average (at worst 1.15 too low). HSE06 did about as well. None was of a halogen or in HfO₂, ZrO₂ or Al₂O₃, and a measured barrier can include trapping or be along a harder direction. The search can miss a lower form or path. A second one, with other random starts and twice the effort, moved 3 of 97 barriers by over 0.1 eV. VASP, on the same structures, came within 0.02 eV of 18 r²SCAN barriers of closed-shell defects in hosts with a gap, on average, and 0.11 at worst.", "migration_barrier_eV": {"r2SCAN": 1.36, "HSE06": 1.34}, "r2SCAN_barrier_is_for_travel": "along [0 0 1]", "directions": {"about": "These are r²SCAN's as relaxed, and those by extent count from form A. Directions and planes are in the conventional cell, and stand for their equivalents, which together may span more dimensions than one path does. All but the lowest had a lighter search, and so are upper bounds.", "r2SCAN_barriers_by_extent_of_travel_eV": {"along [0 0 1]": 1.37, "in all three dimensions": 1.82}}, "path": {"about": "Structures and energies here are r²SCAN's as relaxed, before the final single points, and energies count from form A. A letter stands for all of a form's copies by symmetry, and a hop may be taken either way. Up to five of the lowest forms are listed, with those on the path. Other atoms than those named may lie well off their sites.", "forms": {"A": {"r2SCAN_energy_eV": 0.0, "is": "P 0.8 Å from a site of O, with a displaced O atom 1.6 Å from it. Nearest to the guest are 1 O at 1.62 Å."}, "B": {"r2SCAN_energy_eV": 0.16, "is": "P 0.7 Å from a site of O, with a displaced O atom 1.6 Å from it. Nearest to the guest are 1 O at 1.65 Å."}, "C": {"r2SCAN_energy_eV": 0.18, "is": "P 1.0 Å from a site of O, with a displaced O atom 1.6 Å from it. Nearest to the guest are 1 O at 1.65 Å."}, "D": {"r2SCAN_energy_eV": 0.22, "is": "P 0.8 Å from a site of O, with a displaced O atom 1.6 Å from it. Nearest to the guest are 1 O at 1.60 Å."}, "E": {"r2SCAN_energy_eV": 0.22, "is": "P 0.7 Å from a site of O, with a displaced O atom 1.6 Å from it. Nearest to the guest are 1 O at 1.63 Å."}, "F": {"r2SCAN_energy_eV": 0.53, "is": "P 0.9 Å from a site of O, with a displaced O atom 1.8 Å from it. Nearest to the guest are 1 O at 1.78 Å and 1 Si at 2.11 Å."}, "G": {"r2SCAN_energy_eV": 0.54, "is": "P 1.0 Å from a site of O, with a displaced O atom 1.7 Å from it. Nearest to the guest are 1 O at 1.70 Å."}, "H": {"r2SCAN_energy_eV": 0.62, "is": "P between the sites. Nearest to the guest are 1 O at 1.72 Å and 1 Si at 2.15 Å."}}, "hops": [{"hop": 1, "between": ["F", "A"], "largest_moves": "O by 1.3 Å and P by 0.5 Å", "r2SCAN_energies_along_it_eV": [0.53, 0.54, 0.61, 0.76, 0.13, 0.0]}, {"hop": 2, "between": ["F", "F"], "largest_moves": "P by 1.8 Å", "r2SCAN_energies_along_it_eV": [0.53, 0.62, 0.96, 1.24, 1.07, 0.8, 0.61, 0.53]}, {"hop": 3, "between": ["A", "B"], "largest_moves": "O by 1.2 Å and P by 0.4 Å", "r2SCAN_energies_along_it_eV": [0.0, 0.14, 0.32, 0.22, 0.16]}, {"hop": 4, "between": ["H", "B"], "largest_moves": "O by 1.3 Å and P by 0.6 Å", "r2SCAN_energies_along_it_eV": [0.62, 0.78, 0.54, 0.41, 0.16]}, {"hop": 5, "between": ["H", "G"], "largest_moves": "O by 1.6 Å and P by 0.9 Å", "r2SCAN_energies_along_it_eV": [0.62, 0.64, 0.76, 0.85, 0.87, 0.82, 0.73, 0.7, 0.59, 0.54]}, {"hop": 6, "between": ["G", "G"], "largest_moves": "P by 1.4 Å, O by 1.1 Å and O by 1.1 Å", "r2SCAN_energies_along_it_eV": [0.54, 0.76, 1.37, 1.36, 1.15, 0.61, 0.54], "is_the_highest": true}], "a_sequence_of_hops_that_repeats": [1, 2, 1, 3, 4, 5, 6, 5, 4, 3], "at_the_highest_saddle": "Nearest to the guest are 1 O at 1.91 Å, 2 Si at 2.18 to 2.31 Å and 1 O at 2.26 Å."}, "r2SCAN_as_relaxed_by_sites_in_the_supercell_eV": {"72": 1.28, "243": 1.36, "72, for the larger cell's form and saddle": 1.37}, "structures": {"about": "The cells are the host's r²SCAN ones. The atoms are those within 4.5 Å of the guest, in Å from it, as r²SCAN relaxed them. The saddle needn't lie beside the lowest form.", "space_group": "P3_221 (154)", "conventional_cell_ang": [[4.921, 0.0, 0.0], [-2.46, 4.262, 0.0], [0.0, 0.0, 5.416]], "supercell_ang": [[-7.381, 12.785, 0.0], [-7.381, -12.785, 0.0], [0.0, 8.523, 16.249]], "lowest_form": ["P 0.00 0.00 0.00", "O 0.69 0.31 1.44", "Si -1.86 0.96 0.56", "Si 1.02 1.33 -1.39", "O 0.86 -2.19 1.69", "O -2.69 -0.27 1.20", "Si 1.77 -0.88 2.22", "O 1.13 0.42 -2.75", "O 2.48 1.58 -0.71", "O -0.23 -3.01 -0.64", "O -1.68 2.10 1.70", "O 2.97 -0.43 1.13", "O -2.70 1.58 -0.69", "O -2.18 -1.65 -1.87", "O 0.38 2.74 -1.90", "Si 0.82 -3.31 0.56", "Si 3.36 1.00 0.53", "O 2.72 -1.57 -1.93", "Si -1.72 -3.06 -1.22", "Si 1.91 -0.93 -3.17", "O 1.27 -0.16 3.63", "Si -0.62 3.12 2.34", "O 0.27 3.80 1.17", "O 2.26 -3.50 -0.14", "O 0.35 2.44 3.43", "Si -3.35 -1.04 2.44", "O 3.35 2.11 1.72", "O 0.88 -2.03 -3.75", "O -2.72 -3.47 -0.02", "O -2.23 -1.62 3.46", "Si -3.11 -1.01 -3.03"], "highest_saddle": ["P 0.00 0.00 0.00", "O 0.25 -0.58 -1.80", "Si 0.68 -1.98 -0.58", "O 0.22 0.79 2.11", "Si 0.65 1.98 0.98", "O -0.38 2.81 -0.05", "Si -0.88 0.11 -2.75", "O -0.33 -2.85 0.43", "O -1.67 1.31 -2.02", "Si -1.75 2.34 -0.74", "O -1.62 -1.20 2.27", "Si -1.71 -2.31 1.07", "O 2.28 -2.08 -0.19", "O 2.25 2.06 0.56", "Si -0.85 0.00 3.02", "O -2.76 -1.81 -0.08", "O -2.80 1.79 0.38", "O 0.66 -3.04 -1.87", "O 3.15 1.15 -1.80", "O 0.66 3.18 2.17", "O -1.89 -1.03 -3.27", "O 3.16 -1.11 2.16", "Si 3.16 2.35 -0.71", "O -0.05 0.71 -4.00", "Si 3.20 -2.33 1.09", "O -1.91 1.06 3.61", "O 0.01 -0.63 4.24"]}, "warnings_in_any_run_including_those_set_aside": {"cutoff_below_recommended": "The cutoff of 420 eV is below the recommended 500 eV.", "neb_end_point": "The last end point has a residual force of 7.65 eV/Å, so the barrier from this end point is underestimated.", "barrier_in_doubt": "The path is highest at an end point, so it has no barrier, to the accuracy of force_tolerance."}, "run_times": ["a first look at one charge, with several r²SCAN relaxations side by side, in our DFT code (73 atoms): 265 s on 16 vCPUs (AMD EPYC).", "a stretch of the search, which is many r²SCAN relaxations and elastic bands, in our DFT code, 5 runs (73 to 244 atoms): 625 to 6,205 s each on 16 vCPUs (AMD EPYC).", "r²SCAN single point, in our DFT code, 2 runs (73 atoms): 13 to 15 s each on 16 vCPUs (AMD EPYC).", "r²SCAN single point, at the higher cutoff and on the finer mesh, in our DFT code, 6 runs (244 atoms): 38 to 52 s each on 16 vCPUs (AMD EPYC).", "relaxations in r²SCAN and then in HSE06, in our DFT code, 3 runs (73 atoms): 60 to 67 s each on 16 vCPUs (AMD EPYC).", "elastic bands in r²SCAN and then in HSE06, with their ends' relaxations, in our DFT code, 3 runs (73 atoms): 297 to 495 s each on 16 vCPUs (AMD EPYC).", "HSE06 single point, in our DFT code (73 atoms): 29 s on 16 vCPUs (AMD EPYC).", "r²SCAN single points that test a closed shell against spin-polarised states, in our DFT code, 3 runs (73 to 244 atoms): 26 to 110 s each on 16 vCPUs (AMD EPYC)."]}